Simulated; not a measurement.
{"formula": "Rb2TbYO4", "space_group": "P-3m1", "property": "point defect", "of": {"defect": "Mg on Tb's site"}, "method": {"name": "HSE06 supercell at one k-point, with the atoms held where r²SCAN left them after a search in PBEsol, and corrected for its size", "program": "VASP 6.6.1, with our DFT code for the band gap and the permittivities, and pydefect 0.10.1 for the correction", "known_error": "Only two deep acceptors' levels were checked, which were 0.06 and 0.13 eV deeper than measured; it binds localised holes less deeply than our study in r²SCAN, by up to 2 eV in the widest gaps."}, "notes": ["Charges from +3 to −1 were calculated, in a supercell of 72 atoms whose images lie 10.5 Å apart. There, at one mean-value k-point, away from Γ, VASP relaxed 16 defect structures with PBEsol, and then, with r²SCAN, the best at each charge that the defect held. A relaxation stops, often at its first step in the second functional, once it is predicted to gain under 4 meV more in the first or 8 meV in the second, and that gain is counted. One that runs out of steps may have up to 50 meV left. The size correction (after Kumagai and Oba) uses a static permittivity of 9.9 to 15.9 by axis.", "A real Tb ion may take a hole itself, and turn tetravalent, so a state or level that has holes on other atoms may not be real.", "This Mg has no valence electron left to give once the defect's charge is −1, so at +1 the further holes are on the host's atoms. Only the nearest neighbours are listed, so longer bonds may be left out.", "The remaining notes are on the crystal's structure and ground state.", "Tb is calculated as trivalent, with its 4f electrons held in the core, so their moment and levels are left out. Its PAW file is pslibrary's, regenerated with an added f projector that was set by agreement with VASP.", "Tb's filled 4f level can really lie above the anions' bands, and narrow the gap greatly.", "The gap in r²SCAN is usually too narrow, unless a real 4f level lies inside it."], "caution": "Some of these results are doubtful; see the notes after them.", "values": {"host_band_gap_eV": 5.31, "stable_charges": [1, -1], "further_charges_may_be_stable": true, "transition_levels": [{"charges": "+1/-1", "above_valence_band_eV": 1.05, "below_conduction_band_eV": 4.26}]}, "structure": {"cell": {"a": 3.489, "c": 13.017}, "sites": [["Rb", "2d", "1/3", "2/3", 0.2505], ["Tb", "1a", 0, 0, 0], ["Y", "1b", 0, 0, 0.5], ["O", "2d", "1/3", "2/3", 0.5877], ["O", "2d", "1/3", "2/3", 0.9112]], "relaxed_in": "r²SCAN", "starting_structure": "a calculated one from the Open Quantum Materials Database"}, "ground_state": {"method": "r²SCAN", "program": "our DFT code", "energy_above_hull_meV_per_atom": 0, "magnetic_order_without_4f_moments": "none"}, "notes_on_the_results": {"notes": ["VASP then ran HSE06 on three of the defect's structures and on the perfect cell, with the atoms held. Those are the states that were stable in r²SCAN or might become so, and the hybrid hasn't tested any other charge. The valence-band top is the perfect cell's highest level, moved by r²SCAN's step from its k-point to the true top, and the gap of 5.3 eV is HSE06's by our DFT code. The 4f electrons of Tb are held in the core, so any band edge, level or trapping that they would bring is left out.", "As the Fermi level rises through the gap, the defect's charge goes from +1 to −1. (+1/−1) lies 1.05 eV above the valence-band top and 4.26 eV below the conduction-band bottom. It takes more than one electron at once, but there the charge 0 lies 0.09 eV higher, so near that a negative U isn't shown.", "Counting from the valence-band top, the study from r²SCAN's energies, in the same gap, has (+1/0) unsettled at 0.49 eV; (0/−1) at 1.32 eV. That study's energy at a charge of 0 isn't plain r²SCAN's, whose self-interaction tends to spread a carrier. The trapped hole's energy is taken from its orbital, as calculated in the same structure without that carrier.", "At a charge of −1, it has 6 O at 2.28 to 2.34 Å, where Tb had 6 O at 2.32 Å. At a charge of +1, it has 6 O at 2.04 to 2.43 Å, where Tb had 6 O at 2.32 Å, and lies 0.4 Å off the site, and 2 O atoms have moved 0.8 Å towards the defect's site, and two O have formed a bond of 1.56 Å.", "With self-interaction taken out, the study in r²SCAN traps a hole 1.32 eV from the valence-band top, at a charge of 0. Methods can differ by half an eV or more on such a carrier, even on one structure.", "HSE06 often makes so wide a gap too narrow, by a few tenths of an eV or, in the widest, by over 2 eV, so levels may lie further from one edge or both than is given, and one just inside the true gap may be missed."]}, "run_times": {"this_property": ["Our DFT code, r²SCAN single point (8 atoms, 98 k-points): 7 s on 4 vCPUs (Intel Xeon).", "Our DFT code, HSE06 single point with band energies (8 atoms, 54 k-points, bands at 2 k-points): 17 s on 16 vCPUs (AMD EPYC).", "Our DFT code, r²SCAN single point with band energies (8 atoms, 225 k-points, bands at 4 k-points): 11 s on 4 vCPUs (Intel Xeon).", "Our DFT code, r²SCAN DFPT Γ-point phonons, permittivity and Born charges with their ground state (8 atoms, 98 k-points, 128-point k-mesh for the field's response in a reduced basis, 576-point k-mesh for the sum of the electric susceptibility): 57 s on 16 vCPUs (AMD EPYC).", "pydefect, finite-size charge corrections, 27 runs: 2 to 3 s each on 4 vCPUs (AMD EPYC), summing to 64 s.", "Its runs, timed or not, include those on the perfect crystal, and the semilocal search for the defect's structures."]}}